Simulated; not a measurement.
{"formula": "RbAlSiO4", "space_group": "Pna2_1", "property": "point defect", "of": {"defect": "Mg on Al's site"}, "method": {"name": "r²SCAN supercell at one k-point, searched from several starting structures in PBEsol, corrected for its size, and set against HSE06's band edges", "program": "VASP 6.6.1, with our DFT code for the band edges and the permittivity, and pydefect 0.10.1 for the correction", "known_error": "Twenty-four acceptors' levels were 0.26 eV from measured ones on average, and mostly too deep; formation energies were 0.5 eV off for Schottky and Frenkel pairs, nearly all in halides, and a like calculation of neutral oxygen vacancies was 0.8 eV off."}, "notes": ["Charges from +1 to −1 were calculated, in a supercell of 56 atoms whose images lie 10.2 Å apart. There, at one mean-value k-point, away from Γ, VASP relaxed eight defect structures with PBEsol, and then, with r²SCAN, the best at each charge that the defect held. A relaxation stops, often at its first step in the second functional, once it is predicted to gain under 4 meV more in the first or 8 meV in the second, and that gain is counted. One that runs out of steps may have up to 50 meV left. The size correction (after Kumagai and Oba) uses a static permittivity of 6.5 to 7.7 by axis.", "Only the nearest neighbours are listed, so longer bonds may be left out.", "The remaining notes are on the crystal's structure and ground state.", "The gap in r²SCAN is typically 20 to 30% too narrow, by our tests."], "caution": "Some of these results are doubtful; see the notes after them.", "values": {"stable_charges": null, "transition_levels": null, "formation_energy_with_fermi_level_at_valence_band_top_eV": null, "formation_energy_with_fermi_level_in_mid_gap_eV": null}, "structure": {"cell": {"a": 8.756, "b": 9.209, "c": 5.324}, "sites": [["Rb", "4a", 0.0011, 0.2065, 0], ["Al", "4a", 0.1875, 0.5832, 0.0196], ["Si", "4a", 0.1934, 0.416, 0.52], ["O", "4a", 0.0097, 0.415, 0.5184], ["O", "4a", 0.2423, 0.9595, 0.743], ["O", "4a", 0.2429, 0.0337, 0.2237], ["O", "4a", 0.2476, 0.7564, 0.1024]], "relaxed_in": "r²SCAN", "starting_structure": "a calculated one from the Materials Project"}, "ground_state": {"method": "r²SCAN", "program": "our DFT code", "energy_above_hull_meV_per_atom": 0, "magnetic_order": "none"}, "notes_on_the_results": {"notes": ["The band edges are HSE06's, by our DFT code, 6.3 eV apart. Aligned by the mean electrostatic potential, HSE06's valence-band top lies 0.83 eV below r²SCAN's, and its conduction-band bottom 0.22 eV above r²SCAN's, whose gap is 5.20 eV with the supercell's settings. Unless it is said below, a deep level stays put while those edges move, so its depth changes by that edge's shift.", "The defect's levels aren't settled, since at a charge of +1 the whole cell rearranged. Started from the same rearrangement, the perfect supercell gains nothing that matters in PBEsol, so the rearrangement is the defect's own, and reaches too far for this cell.", "The study goes on without counting those runs of the defect, so none of the numbers below is settled. As the Fermi level rises through the gap, the defect's charge goes from 0 to −1. (0/−1) lies 2.22 eV above the valence-band top and 4.03 eV below the conduction-band bottom: its hole traps itself on a single O (one with 1 Mg, 3 Rb and 1 Si neighbours). That comes from the closed shell's own orbital, counted from the band edge, which avoids the self-interaction that spreads such a carrier. This level moves with that edge, so HSE06's shift is no part of its depth. A missing state could only deepen the acceptor level.", "At a charge of −1, it has 4 O at 1.89 to 1.92 Å, where Al had 4 O at 1.73 to 1.76 Å. At a charge of 0 the defect has the trapped hole. 71% of its orbital is on one O, with 17% on another O nearby. The first O's bond to Si, of 1.59 Å, lengthens by 0.08 Å, its bond to Mg, of 1.89 Å, lengthens by 0.09 Å, and its 3 bonds to Rb, of 3.06 to 3.49 Å, change by between −0.01 and +0.56 Å. The O moves 0.39 Å relative to those neighbours.", "Formation energy, not settled: 0.35 eV with the Fermi level in mid-gap (1.25 eV at the valence-band top and −2.78 eV at the conduction-band bottom), under the conditions of growth that favour the defect most, with chemical potentials, counted from the elements at 0 K, of −4.94 eV for Mg and −7.24 eV for Al, in equilibrium with O₂ gas at 1000 K and 1 bar, solid Mg₂SiO₄ from the Materials Project, solid Rb₄Si₃O₈ (structure by analogy) and solid Rb₂MgSiO₄ from our own calculations. Where the energy is below zero, the defect would form until it had moved the Fermi level.", "At a charge of 0 the defect can capture an electron from the conduction-band bottom, which frees 4.03 eV. Its luminescence isn't settled, since its levels aren't, so these numbers are only for information. The atoms then move, by 6.2 amu^½ Å in mass-weighted distance, and give 1.81 eV to phonons, so the emission peaks at 2.22 eV. Of that relaxation, 0.53 eV is the correction for the cell's size, mostly for the ions' polarisation beyond it. The motion and its forces are only those within the cell. By the forces that set off that motion, the phonons' mean energy is 69 meV, and so the Huang–Rhys factor is 26. That makes the band 0.83 eV wide at half its height in the cold, and 0.89 eV at 300 K. The two states' parabolas cross 0.68 eV up, which is the classical barrier to capture without light. Any error in HSE06's gap passes into these energies.", "At a charge of +1 at least one starting structure didn't settle, or rearranged the whole cell, and is left out.", "These further numbers aren't settled. A state at a charge of +1 isn't counted, since this method can't put a further, loosely held hole on the same footing as the trapped first one. A state at a charge of +1 isn't counted, since the whole cell rearranged. If they are counted, then by r²SCAN's own states, at +1, 0 and −1, without the trapped one, (+1/0) lies 0.69 eV above the valence-band top, and the uncounted state at a charge of +1 misses being stable by 0.55 eV."]}, "run_times": {"this_property": ["Our DFT code, r²SCAN single point (28 atoms, 24 k-points): 16 s on 4 vCPUs (AMD EPYC).", "Our DFT code, HSE06 single point with band energies (28 atoms, 18 k-points, bands at 1 k-point): 2.0 min on 16 vCPUs (AMD EPYC).", "Our DFT code, r²SCAN single point with band energies (28 atoms, 54 k-points, bands at 4 k-points): 26 s on 4 vCPUs (AMD EPYC).", "Our DFT code, r²SCAN DFPT Γ-point phonons, permittivity and Born charges with their ground state (28 atoms, 24 k-points, further k-points of its own for the field's response): 70 s on 16 vCPUs (AMD EPYC).", "pydefect, finite-size charge corrections, 18 runs: 2 s each on 4 vCPUs (Intel Xeon), summing to 36 s.", "Its runs, timed or not, include those on the perfect crystal, and any on an element, but not those behind its hull of competing phases."]}}